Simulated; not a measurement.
{"formula": "KTlSn2Cl6", "space_group": "C2/c", "property": "orbital make-up of the electronic states", "method": {"name": "r²SCAN+rVV10, with Löwdin's projections of the states", "program": "our DFT code", "known_error": "In our tests on 61 crystals, our DFT code and VASP agreed within 0.05 eV on a centre and 1 point on a share nine times in ten, but another choice of orbitals often changes a share by 10 to 60% of itself, and typically moves a centre by 0.1 eV, or by 0.3 for an early metal's d and 0.7 for a metal's p."}, "notes": ["Our DFT code projects the states on free atoms' orbitals, made orthogonal by Löwdin's method, and our own script averages over energy, so counts and shares are approximate.", "A shell's centre is the mean energy of the middle 80% of its filled states, over all its element's atoms, and its marks are the means around their 10% and 90% points. Its count includes its share of the bonds, so a formally empty shell has one too.", "Energies are from the valence-band top, and states are counted down to −17 eV. A shell may have gaps between its marks, so its centre is a mean and needn't be a level. Weight in a distant band can pull a mark far out, and the centre too.", "The shares of the highest filled and the lowest empty state are means over any states that are degenerate with them. Those within 0.3 eV can differ, since a flatter band nearby can outweigh that state.", "The rest of the states lies in shells that aren't named, such as most elements' outer s, or in no orbital, as between the atoms. Most metals' empty p shells aren't projected on, so their neighbours' counts and shares take in part of that weight.", "These states are calculated without spin–orbit coupling, which would split Sn 5p and Tl 6p.", "The remaining notes are on the crystal's structure and ground state.", "Without spin–orbit coupling, the gap in r²SCAN+rVV10 of a halide of Tl or Pb is typically about 10% too narrow.", "With spin–orbit coupling a gap in r²SCAN+rVV10 is usually too narrow, so it needn't be nearer the real one than the gap without."], "caution": "The crystal's structure or ground state is in some doubt; see the notes after the results.", "values": {"filled_shells": {"K 3p": {"electrons_per_atom": 6.0, "centre_eV": -12.22, "lower_mark_eV": -12.3, "upper_mark_eV": -12.2}, "Tl 6s": {"electrons_per_atom": 2.0, "centre_eV": -3.29, "lower_mark_eV": -4.7, "upper_mark_eV": -0.8}, "Tl 6p": {"electrons_per_atom": 0.8, "centre_eV": null, "lower_mark_eV": null, "upper_mark_eV": -1.6}, "Sn 5s": {"electrons_per_atom": 1.9, "centre_eV": -4.36, "lower_mark_eV": -7.8, "upper_mark_eV": -0.2}, "Sn 5p": {"electrons_per_atom": 1.4, "centre_eV": null, "lower_mark_eV": null, "upper_mark_eV": -0.7}, "Cl 3p": {"electrons_per_atom": 5.5, "centre_eV": -2.24, "lower_mark_eV": -4.0, "upper_mark_eV": -1.0}}, "shares_within_0.3_eV_of_the_valence_band_top_percent": {"Cl 3p": 57, "Sn 5s": 29, "Sn 5p": 9, "Tl 6s": 3, "Tl 6p": 1, "the rest": 1}, "shares_within_0.3_eV_of_the_conduction_band_bottom_percent": {"Sn 5p": 46, "Tl 6p": 30, "Cl 3p": 11, "Sn 5s": 1, "the rest": 11}, "shares_of_the_highest_filled_state_percent": {"Cl 3p": 61, "Sn 5s": 25, "Tl 6s": 8, "Sn 5p": 5, "the rest": 2}, "shares_of_the_lowest_empty_state_percent": {"Sn 5p": 44, "Tl 6p": 34, "Cl 3p": 9, "Sn 5s": 1, "the rest": 12}}, "structure": {"cell": {"a": 15.869, "b": 10.157, "c": 8.363, "beta": 120.32}, "sites": [["K", "4e", 0, 0.173, 0.25], ["Tl", "4e", 0, 0.663, 0.25], ["Sn", "8f", 0.2439, 0.031, 1.1603], ["Cl", "8f", 0.1091, 0.0734, 0.708], ["Cl", "8f", 0.1654, 0.254, 0.1614], ["Cl", "8f", 0.112, 0.411, 0.5124]], "relaxed_in": "r²SCAN+rVV10", "starting_structure": "a calculated one from the Alexandria database"}, "ground_state": {"method": "r²SCAN+rVV10", "program": "our DFT code", "energy_above_hull_meV_per_atom": 33, "magnetic_order": "none"}, "notes_on_the_results": {"notes": ["Part of Tl 6p lies far down, among the s bands, which pull its lower mark down to −14.7 eV, and can pull its centre too, which comes out at −5.10 eV, so neither is given as a value.", "Part of Sn 5p lies far down, among the s bands, which pull its lower mark down to −14.6 eV, and can pull its centre too, which comes out at −4.34 eV, so neither is given as a value.", "The highest energy at which K 3p holds most of the states is −12.18 eV, and the next band begins 2.25 eV above that.", "The remaining notes are on the crystal's structure and ground state.", "The crystal's relaxation moved far from the starting structure."]}, "run_times": {"this_property": ["Our DFT code, r²SCAN+rVV10 single point with density of states (20 atoms, 36 k-points, 392-point k-mesh for the density of states): 79 s on 16 vCPUs (Intel Xeon)."]}}